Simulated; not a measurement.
{"formula": "C16H6AuCuF10N2", "space_group": "P1", "property": "effective masses", "method": {"name": "r²SCAN+rVV10 without spin–orbit coupling or phonons, as the bare bands' conductivity masses, averaged over each edge's carriers at 300 K", "program": "The DFT code and BoltzTraP2 26.3.1", "known_error": "We have no test on crystals of molecules, whose masses depend strongly on the functional, and whose real carriers often hop as small polarons."}, "notes": ["A carrier's mass is the harmonic mean over directions.", "The distance to the next band is the least at one k-point, among the states within 0.1 eV of the edge.", "Spin–orbit coupling on its heavy atoms can change the masses markedly.", "Values are capped at 50 mₑ. A heavier mass is only rough, and the interpolation's noise can make it far too light.", "Coordinates of k are in the reciprocal axes of the conventional cell.", "The remaining notes are on the crystal's structure and ground state.", "r²SCAN+rVV10 puts Cu's and Ag's filled d levels too high, so such a compound's gap is typically 0.6 to 1.1 eV too narrow, and can close."], "structure": {"cell": {"a": 6.357, "b": 7.461, "c": 8.744, "alpha": 83.52, "beta": 88.26, "gamma": 78.82}, "sites": [["Cu", "1a", 0.0013, -0.0016, 0.0004], ["Au", "1a", 0.4398, 0.9968, 0.9951], ["C", "1a", 0.0936, 0.6344, 0.8821], ["C", "1a", 0.1389, 0.4686, 0.8087], ["C", "1a", 0.1689, 0.1076, 0.5111], ["C", "1a", 0.2042, 0.9322, 0.4661], ["C", "1a", 0.2077, 0.2523, 0.4067], ["C", "1a", 0.2828, 0.2174, 0.2608], ["C", "1a", 0.2759, 0.9053, 0.3176], ["C", "1a", 0.32, 0.0444, 0.2096], ["C", "1a", 0.5655, 0.949, 0.7821], ["C", "1a", 0.6041, 0.7772, 0.729], ["C", "1a", 0.6134, 0.0891, 0.6769], ["C", "1a", 0.6871, 0.0646, 0.5283], ["C", "1a", 0.6817, 0.7445, 0.5829], ["C", "1a", 0.7397, 0.525, 0.1753], ["C", "1a", 0.7221, 0.8905, 0.4808], ["C", "1a", 0.8069, 0.3574, 0.1062], ["N", "1a", 0.0547, 0.7695, 0.9383], ["N", "1a", 0.8692, 0.2217, 0.0541], ["H", "1a", -0.0103, 0.4359, 0.7712], ["H", "1a", 0.2427, 0.4875, 0.7091], ["H", "1a", 0.2212, 0.3544, 0.8881], ["H", "1a", 0.6292, 0.5034, 0.2702], ["H", "1a", 0.6586, 0.6343, 0.0912], ["H", "1a", 0.88, 0.5666, 0.2192], ["F", "1a", 0.0958, 0.1386, 0.6524], ["F", "1a", 0.173, 0.4224, 0.4495], ["F", "1a", 0.17, 0.7905, 0.566], ["F", "1a", 0.303, 0.7315, 0.2808], ["F", "1a", 0.3157, 0.365, 0.1643], ["F", "1a", 0.5855, 0.2622, 0.7157], ["F", "1a", 0.5663, 0.6284, 0.822], ["F", "1a", 0.7153, 0.5755, 0.5376], ["F", "1a", 0.7219, 0.2078, 0.4302], ["F", "1a", 0.7954, 0.8621, 0.339]], "relaxed_in": "r²SCAN+rVV10", "starting_structure": "a measured one from the Crystallography Open Database"}, "values": {"electron_mass_mₑ": 1.3, "electron_masses_by_direction_mₑ": {"at 6° from a": 0.73, "at 10° from c": 1.4, "at 10° from the normal to the ac plane": 3.1}, "electron_density_of_states_mass_mₑ": 1.4, "effective_density_of_conduction_states_at_300_K_per_cm3": 4.1e+19, "conduction_bottom_at": "zone-boundary point k = (0, 0.5, 0)", "distance_to_the_next_conduction_band_eV": 0.58, "hole_mass_mₑ": 2.1, "hole_masses_by_direction_mₑ": {"along a": 0.69, "at 6° from c": "over 50", "at 6° from the normal to the ac plane": "over 50"}, "hole_density_of_states_mass_mₑ": 6.3, "effective_density_of_valence_states_at_300_K_per_cm3": 3.9e+20, "valence_top_at": "zone-boundary point k = (0, 0.5, 0)", "distance_to_the_next_valence_band_eV": 0.44}, "ground_state": {"method": "r²SCAN+rVV10", "program": "dft", "energy_above_hull_meV_per_atom": 397, "magnetic_order": "none"}, "notes_on_the_results": {"notes": ["Holes, whose edge lies at the zone-boundary point k = (0, 0.5, 0): 0.69 mₑ along a, 130 at 6° from c and 450 at 6° from the normal to the ac plane, with a harmonic mean of 2.05. Their density-of-states mass, with all bands and valleys, is 6.27 mₑ. At the edge's own wavevector, the next band lies 0.53 eV lower. Among the states within 0.1 eV of the edge, that vertical distance falls to about 0.44 eV.", "The remaining notes are on the crystal's structure and ground state.", "Its volume ends 8% smaller than in the measured structure from which it began. The calculation leaves out thermal and zero-point expansion."]}, "run_times": {"this_property": ["r²SCAN+rVV10 single point with band energies, 5 runs (36 atoms, 24 k-points): from 33 s (bands at 71 k-points) to 1.9 min (bands at 320 k-points) on 16 vCPUs, summing to 5.2 min.", "BoltzTraP2, band interpolation and Boltzmann transport (36 atoms, 2 bands, 589 irreducible k-points): 5 s on 4 vCPUs (Intel Xeon).", "Together these used 84 vCPU-minutes."]}}